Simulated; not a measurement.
{"formula": "AgBi2O3F", "space_group": "P2_1/m", "property": "infrared spectrum", "method": {"name": "r²SCAN+rVV10, from the harmonic vibrations at Γ and the Born charges, with the response to a field in r²SCAN", "program": "dft", "known_error": "In our tests of r²SCAN on 200 measured infrared and Raman lines of 41 crystals, half of the frequencies were within 1.6% and nine in ten within 7%, soft ones worst, but no intensity was compared with a measurement."}, "notes": ["By symmetry, the optical modes are 14Ag + 7Bg, seen in Raman spectra alone; and 6Au + 12Bu, seen in infrared spectra alone.", "Only a few kinds of bond are examined in naming a mode's motion, so it may also stretch others.", "The lines are at their harmonic, transverse frequencies. Stability away from Γ wasn't calculated. Intensities are areas, averaged over directions and for a mole of the formula as it's written. A relative one has the largest as 100, and is null where symmetry forbids the line. Brackets give the direction of the field that is absorbed. Only the main shares of the kinetic energy are given.", "The values leave out spin–orbit coupling.", "The remaining notes are on the crystal's structure and ground state.", "r²SCAN+rVV10 puts Cu's and Ag's filled d levels too high, so such a compound's gap is typically 0.8 to 1.5 eV too narrow, and can close.", "With spin–orbit coupling a gap in r²SCAN+rVV10 is usually too narrow, so it needn't be nearer the real one than the gap without."], "structure": {"cell": {"a": 7.61, "b": 3.542, "c": 8.478, "beta": 100.89}, "sites": [["Ag", "2e", 0.0587, 0.25, 0.3776], ["Bi", "2e", 0.1947, 0.25, 0.9851], ["Bi", "2e", 0.5783, 0.25, 0.3243], ["O", "2e", 0.3146, 0.25, 0.5308], ["O", "2e", 0.8053, 0.25, 0.2111], ["O", "2e", 0.9161, 0.25, 0.8816], ["F", "2e", 0.5188, 0.25, 0.8729]], "relaxed_in": "r²SCAN+rVV10", "starting_structure": "a calculated one from the Open Quantum Materials Database"}, "values": {"infrared_active_lines": 18, "strongest_line_cm-1": 139, "its_intensity_km_per_mol": 1785, "total_intensity_km_per_mol": 4972, "highest_polar_longitudinal_frequency_cm-1": 586, "lines": [{"frequency_cm-1": 28, "symmetry": "Au (∥ b)", "relative_intensity": 4, "raman_active": false, "kinetic_energy": "Bi 86%"}, {"frequency_cm-1": 48, "symmetry": "Ag", "relative_intensity": null, "raman_active": true, "kinetic_energy": "Bi 74%, Ag 15%"}, {"frequency_cm-1": 49, "symmetry": "Bg", "relative_intensity": null, "raman_active": true, "kinetic_energy": "Bi 100%"}, {"frequency_cm-1": 51, "symmetry": "Au (∥ b)", "relative_intensity": 0, "raman_active": false, "kinetic_energy": "Ag 69%, Bi 30%"}, {"frequency_cm-1": 51, "symmetry": "Bg", "relative_intensity": null, "raman_active": true, "kinetic_energy": "Bi 91%"}, {"frequency_cm-1": 53, "symmetry": "Bu (⊥ b)", "relative_intensity": 0, "raman_active": false, "kinetic_energy": "Ag 58%, Bi 36%"}, {"frequency_cm-1": 69, "symmetry": "Bg", "relative_intensity": null, "raman_active": true, "kinetic_energy": "Ag 95%"}, {"frequency_cm-1": 79, "symmetry": "Bu (⊥ b)", "relative_intensity": 0, "raman_active": false, "kinetic_energy": "Bi 63%, Ag 29%"}, {"frequency_cm-1": 86, "symmetry": "Ag", "relative_intensity": null, "raman_active": true, "kinetic_energy": "Ag 82%, Bi 15%"}, {"frequency_cm-1": 87, "symmetry": "Ag", "relative_intensity": null, "raman_active": true, "kinetic_energy": "Bi 72%, Ag 19%"}, {"frequency_cm-1": 102, "symmetry": "Bu (⊥ b)", "relative_intensity": 5, "raman_active": false, "kinetic_energy": "Bi 77%"}, {"frequency_cm-1": 106, "symmetry": "Ag", "relative_intensity": null, "raman_active": true, "kinetic_energy": "Bi 76%, Ag 16%"}, {"frequency_cm-1": 130, "symmetry": "Ag", "relative_intensity": null, "raman_active": true, "kinetic_energy": "Bi 36%, Ag 34%, O 25%"}, {"frequency_cm-1": 139, "symmetry": "Bu (⊥ b)", "relative_intensity": 9, "raman_active": false, "kinetic_energy": "F 80%"}, {"frequency_cm-1": 139, "symmetry": "Au (∥ b)", "relative_intensity": 100, "raman_active": false, "kinetic_energy": "O 49%, F 39%", "motion": "stretches Bi–O"}, {"frequency_cm-1": 163, "symmetry": "Ag", "relative_intensity": null, "raman_active": true, "kinetic_energy": "F 93%"}, {"frequency_cm-1": 171, "symmetry": "Ag", "relative_intensity": null, "raman_active": true, "kinetic_energy": "Bi 93%"}, {"frequency_cm-1": 177, "symmetry": "Bu (⊥ b)", "relative_intensity": 2, "raman_active": false, "kinetic_energy": "Ag 59%, Bi 31%"}, {"frequency_cm-1": 187, "symmetry": "Bg", "relative_intensity": null, "raman_active": true, "kinetic_energy": "F 78%, O 18%"}, {"frequency_cm-1": 188, "symmetry": "Au (∥ b)", "relative_intensity": 1, "raman_active": false, "kinetic_energy": "O 56%, F 44%", "motion": "stretches Bi–O"}, {"frequency_cm-1": 198, "symmetry": "Bu (⊥ b)", "relative_intensity": 43, "raman_active": false, "kinetic_energy": "O 72%"}, {"frequency_cm-1": 230, "symmetry": "Bu (⊥ b)", "relative_intensity": 17, "raman_active": false, "kinetic_energy": "F 79%, O 15%"}, {"frequency_cm-1": 236, "symmetry": "Ag", "relative_intensity": null, "raman_active": true, "kinetic_energy": "O 65%, Ag 22%"}, {"frequency_cm-1": 258, "symmetry": "Bg", "relative_intensity": null, "raman_active": true, "kinetic_energy": "O 96%", "motion": "stretches Bi–O"}, {"frequency_cm-1": 280, "symmetry": "Ag", "relative_intensity": null, "raman_active": true, "kinetic_energy": "F 79%"}, {"frequency_cm-1": 293, "symmetry": "Ag", "relative_intensity": null, "raman_active": true, "kinetic_energy": "O 95%", "motion": "stretches Bi–O"}, {"frequency_cm-1": 313, "symmetry": "Bu (⊥ b)", "relative_intensity": 17, "raman_active": false, "kinetic_energy": "O 91%", "motion": "stretches Bi–O"}, {"frequency_cm-1": 323, "symmetry": "Au (∥ b)", "relative_intensity": 0, "raman_active": false, "kinetic_energy": "O 99%", "motion": "stretches Bi–O"}, {"frequency_cm-1": 359, "symmetry": "Au (∥ b)", "relative_intensity": 19, "raman_active": false, "kinetic_energy": "O 85%", "motion": "stretches Bi–O"}, {"frequency_cm-1": 363, "symmetry": "Bg", "relative_intensity": null, "raman_active": true, "kinetic_energy": "O 89%", "motion": "stretches Bi–O"}, {"frequency_cm-1": 369, "symmetry": "Bg", "relative_intensity": null, "raman_active": true, "kinetic_energy": "O 92%", "motion": "stretches Bi–O"}, {"frequency_cm-1": 376, "symmetry": "Bu (⊥ b)", "relative_intensity": 17, "raman_active": false, "kinetic_energy": "O 94%", "motion": "stretches Bi–O and Ag–O"}, {"frequency_cm-1": 446, "symmetry": "Ag", "relative_intensity": null, "raman_active": true, "kinetic_energy": "O 90%", "motion": "stretches Ag–O and Bi–O"}, {"frequency_cm-1": 464, "symmetry": "Bu (⊥ b)", "relative_intensity": 14, "raman_active": false, "kinetic_energy": "O 96%", "motion": "stretches Bi–O"}, {"frequency_cm-1": 485, "symmetry": "Ag", "relative_intensity": null, "raman_active": true, "kinetic_energy": "O 98%", "motion": "stretches Bi–O"}, {"frequency_cm-1": 508, "symmetry": "Ag", "relative_intensity": null, "raman_active": true, "kinetic_energy": "O 95%", "motion": "stretches Bi–O and Ag–O"}, {"frequency_cm-1": 527, "symmetry": "Bu (⊥ b)", "relative_intensity": 29, "raman_active": false, "kinetic_energy": "O 90%", "motion": "stretches Bi–O and Ag–O"}, {"frequency_cm-1": 541, "symmetry": "Ag", "relative_intensity": null, "raman_active": true, "kinetic_energy": "O 94%", "motion": "stretches Bi–O"}, {"frequency_cm-1": 564, "symmetry": "Bu (⊥ b)", "relative_intensity": 1, "raman_active": false, "kinetic_energy": "O 95%", "motion": "stretches Bi–O"}]}, "ground_state": {"method": "r²SCAN+rVV10", "program": "dft", "energy_above_hull_meV_per_atom": 50, "magnetic_order": "none"}, "notes_on_the_results": {"notes": ["The Born charges, as means over directions and each element's atoms, are 1.12 for Ag, 4.19 for Bi, −2.52 for O and −1.93 for F. A line's dipole needn't follow from the mean Born charges, since their principal values run from 0.76 to 1.79 for Ag, from 2.72 to 5.45 for Bi, from −3.67 to −1.48 for O and from −2.39 to −1.25 for F."]}, "run_times": {"this_property": ["r²SCAN+rVV10 finite-difference Γ-point phonons with their ground state (14 atoms, 72 k-points): 86 s on 16 vCPUs (AMD EPYC).", "r²SCAN DFPT permittivity and Born charges with their ground state (14 atoms, 72 k-points, further k-points of its own for the field's response): 15 s on 16 vCPUs (AMD EPYC).", "Together these used 27 vCPU-minutes."]}}